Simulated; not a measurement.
{"formula": "BeSeO3·H2O", "space_group": "P2_12_12_1", "property": "Pockels effect", "method": {"name": "r²SCAN perturbation theory for χ⁽²⁾, the Raman tensors, the Born charges and the vibrations at Γ, in a clamped cell at 0 K and at low optical frequency", "program": "The DFT code, with our own scripts for combining those by Veithen, Gonze and Ghosez's formula", "known_error": "In our tests on ten bulk crystals with gaps over 1.5 eV in r²SCAN, a main entry was typically 16% from the measured one and 0.6 to 1.3 times it, but three or four times off against films of AlN and GaN, and other entries were rougher."}, "notes": ["r is in Voigt's notation, with x, y and z along a, b and c. Symmetry gives the entries that aren't listed, and all change sign in the inverted crystal.", "Each largest value is over all polarisations of the light and directions of the field. The field's sense, which isn't given, is the one that makes r positive, and its parts' signs follow that.", "A field E changes the refractive index n by −n³rE/2.", "The groups that contain hydrogen are held in one orientation here. In a real crystal such groups often turn or are disordered, which can average their share of the effect away.", "The remaining notes are on the crystal's structure and ground state.", "The gap in r²SCAN is typically 20 to 30% too narrow, by our tests."], "structure": {"cell": {"a": 5.593, "b": 7.524, "c": 7.819}, "sites": [["Be", "4a", 0.114, 0.2383, 0.2323], ["H", "4a", 0.1325, 0.5918, 0.5588], ["H", "4a", 0.2269, 0.5381, 0.1845], ["Se", "4a", 0.2077, 0.0842, 0.5764], ["O", "4a", 0.091, 0.0874, 0.0836], ["O", "4a", 0.1614, 0.767, 0.2117], ["O", "4a", 0.21, 0.8302, 0.8841], ["O", "4a", 0.2336, 0.4152, 0.142]], "relaxed_in": "r²SCAN", "starting_structure": "a calculated one from the Materials Project"}, "values": {"largest_r_pm_per_V": 0.38, "largest_n3r_pm_per_V": 1.76, "largest_n3r_over_the_permittivity_along_the_field_pm_per_V": 0.29, "of_the_largest_r": {"light_polarised": "at θ = 90° from z and φ = 45° from x", "field": "along c", "electrons_part_pm_per_V": -0.06, "ions_part_pm_per_V": 0.44, "clamped_permittivity_along_the_field": 6.12, "vibrations_that_give_most": [{"frequency_cm-1": 685, "part_pm_per_V": 0.5, "kinetic_energy": "57% on Be, 24% on H and 16% on O"}, {"frequency_cm-1": 732, "part_pm_per_V": -0.36, "kinetic_energy": "78% on O"}, {"frequency_cm-1": 105, "part_pm_per_V": 0.27, "kinetic_energy": "72% on O and 22% on Se"}]}, "r_pm_per_V": {"r63": 0.38, "r52": 0.31, "r41": -0.06}, "electrons_parts_pm_per_V": {"r63": -0.06, "r52": -0.06, "r41": -0.05}, "ions_parts_pm_per_V": {"r63": 0.44, "r52": 0.37, "r41": 0.0}, "refractive_indices_for_light_polarised": {"along a": 1.617, "along b": 1.709, "along c": 1.688}}, "ground_state": {"method": "r²SCAN", "program": "dft", "energy_above_hull_meV_per_atom": 0, "magnetic_order": "none"}, "notes_on_the_results": {"notes": ["The electrons' response keeps r²SCAN's own gap, which is about 5.5 eV on its k-mesh, though a mesh can miss the band edges. The cell is clamped, as above its acoustic resonances, so the part that a piezoelectric strain adds is left out.", "An assumed error of 0.06 eV/Å² in the force constants could change the largest r by about 0.06 pm/V.", "The product n³r is largest for about the same light and field as r.", "The ratio of n³r to the clamped permittivity along the field is largest for about the same light and field as r."]}, "run_times": {"this_property": ["r²SCAN DFPT Raman tensors and χ⁽²⁾ with their ground state (32 atoms, 12 k-points, 36-point k-mesh for the density and further k-points of its own for the field's response): 66 s on 16 vCPUs (AMD EPYC).", "r²SCAN DFPT Γ-point phonons, permittivity and Born charges with their ground state (32 atoms, 36 k-points, further k-points of its own for the field's response): 80 s on 16 vCPUs (AMD EPYC).", "Together these used 39 vCPU-minutes."]}}